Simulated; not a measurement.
{"formula": "SiP2O7", "space_group": "P2_1/c", "property": "electronic permittivity and Born charges", "method": {"name": "HSE06 perturbation theory, with the ions held, on the structure from r²SCAN", "program": "dft", "known_error": "In our tests of HSE06 on 19 crystals without moments, the electronic permittivity was typically 2% from the measured one, and at worst 35% too low."}, "notes": ["The indices and the reflectance, at normal incidence, hold well below the gap and above the vibrations, and the polarisability is by Clausius and Mossotti's relation. A single permittivity is a mean over directions, and the single index and the reflectance follow from the mean electronic permittivity. The principal indices are listed lowest first, and the birefringence is their spread.", "Tensors have x along a and y in the plane of a and b, and a Born tensor is that of the atom at its site's listed position, with a row for each direction of the field. An element's sites are numbered in the structure's order.", "The structure's stability wasn't tested in HSE06.", "The remaining notes are on the crystal's structure and ground state.", "The gap in r²SCAN is typically 20 to 30% too narrow, by our tests."], "values": {"electronic_permittivity": 2.58, "refractive_index": 1.6, "principal_refractive_indices": [1.601, 1.606, 1.607], "birefringence": 0.006, "reflectance_below_the_gap": 0.054, "electronic_polarisability_Å3_per_formula_unit": 8.95, "electronic_permittivity_tensor": [[2.57, 0, -0.01], [0, 2.58, 0], [-0.01, 0, 2.57]], "born_charges_e": [{"site": "Si", "mean": 4.39, "tensor": [[4.63, -0.2, -0.51], [0.17, 4.3, -0.29], [0.49, -0.19, 4.25]]}, {"site": "P1", "mean": 3.84, "tensor": [[3.64, 0.31, 0.23], [-0.21, 3.9, 0.29], [-0.37, -0.44, 3.97]]}, {"site": "P2", "mean": 3.73, "tensor": [[3.63, -0.16, 0.28], [0.27, 3.89, -0.59], [-0.26, 0.11, 3.66]]}, {"site": "O1", "mean": -1.7, "tensor": [[-2.26, 0.68, 0.28], [0.84, -1.69, -0.26], [0.22, -0.16, -1.16]]}, {"site": "O2", "mean": -1.68, "tensor": [[-2.11, 0.77, -0.01], [0.84, -1.76, -0.06], [-0.03, -0.05, -1.17]]}, {"site": "O3", "mean": -1.74, "tensor": [[-2.25, 0.95, -0.2], [0.9, -1.9, 0.21], [-0.13, 0.06, -1.09]]}, {"site": "O4", "mean": -1.74, "tensor": [[-1.17, -0.06, 0.14], [0.01, -1.14, -0.46], [0.19, -0.33, -2.92]]}, {"site": "O5", "mean": -1.69, "tensor": [[-2.07, -0.78, -0.39], [-0.8, -1.72, -0.34], [-0.32, -0.18, -1.29]]}, {"site": "O6", "mean": -1.68, "tensor": [[-1.12, 0.02, -0.04], [0.01, -1.64, 0.61], [-0.06, 0.81, -2.27]]}, {"site": "O7", "mean": -1.72, "tensor": [[-0.92, -0.15, 0.21], [-0.18, -2.26, 1.09], [0.27, 1.07, -2.0]]}]}, "structure": {"cell": {"a": 4.729, "b": 12.032, "c": 9.079, "beta": 122.56}, "sites": [["Si", "4e", 0.068, 0.1494, 0.3467], ["P", "4e", 0.3308, 0.6974, 0.5525], ["P", "4e", 0.505, 0.5182, 0.804], ["O", "4e", 0.046, 0.7372, 0.5696], ["O", "4e", 0.1802, 0.0361, 0.262], ["O", "4e", 0.2187, 0.5646, 0.1421], ["O", "4e", 0.2436, 0.6874, 0.3672], ["O", "4e", 0.3515, 0.2363, 0.3358], ["O", "4e", 0.3877, 0.1108, 0.5631], ["O", "4e", 0.417, 0.5731, 0.6256]], "relaxed_in": "r²SCAN", "starting_structure": "a measured one from the Crystallography Open Database"}, "ground_state": {"method": "r²SCAN", "program": "dft", "energy_above_hull_meV_per_atom": 0, "magnetic_order": "none"}, "run_times": {"this_property": ["HSE06 single point (40 atoms, 6 k-points): 13 s on 16 vCPUs (Intel Xeon).", "HSE06 DFPT permittivity and Born charges with their ground state (40 atoms, 6 k-points, further k-points of its own for the field's response): 98 s on 16 vCPUs (Intel Xeon).", "Together these used 30 vCPU-minutes."]}}